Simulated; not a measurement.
{"formula": "BaTaF7", "space_group": "Pa-3", "property": "point defect", "of": {"defect": "interstitial H"}, "method": {"name": "DD-RSH-CAM supercell at one k-point, with the atoms held where r²SCAN left them after a search in PBEsol, and corrected for its size", "program": "VASP 6.6.1, with our DFT code for the band gap and the permittivities, and pydefect 0.10.1 for the correction", "known_error": "Hydrogen's levels were 0.13 eV from measured ones on average in eight semiconductors, though in wide gaps it came out deep where a shallow state is also seen."}, "notes": ["Only its likeliest places were calculated, so a lower one may have been missed. Only the nearest neighbours are listed, so longer bonds may be left out.", "The remaining notes are on the crystal's structure and ground state.", "The gap of a halide in r²SCAN is typically 25 to 35% too narrow, by our tests."], "caution": "Some of these results are doubtful; see the notes after them.", "values": {"host_band_gap_eV": 11.71, "stable_charges": [1, -1], "transition_levels": [{"charges": "+1/-1", "above_valence_band_eV": 8.77, "below_conduction_band_eV": 2.94}]}, "structure": {"cell": {"a": 9.908}, "sites": [["Ba", "4a", 0, 0, 0], ["Ba", "4b", 0.5, 0.5, 0.5], ["Ta", "8c", 0.2234, 0.2234, 0.2234], ["F", "8c", 0.3358, 0.3358, 0.3358], ["F", "24d", 0.0529, 0.1178, 0.2561], ["F", "24d", 0.1008, 0.1348, 0.7747]], "relaxed_in": "r²SCAN", "starting_structure": "a calculated one from the Materials Project"}, "ground_state": {"method": "r²SCAN", "program": "our DFT code", "energy_above_hull_meV_per_atom": 0, "magnetic_order": "none"}, "notes_on_the_results": {"notes": ["Charges from +1 to −3 were calculated, in a supercell of 72 atoms whose images lie 9.9 Å apart. There, at one mean-value k-point, away from Γ, VASP relaxed 16 defect structures with PBEsol, and then, with r²SCAN, the best at each charge that the defect held. A relaxation stops, often at its first step in the second functional, once it is predicted to gain under 4 meV more in the first or 8 meV in the second, and that gain is counted. One that runs out of steps may have up to 50 meV left. The size correction (after Kumagai and Oba) uses a static permittivity of 10.0.", "VASP then ran DD-RSH-CAM on three of the defect's structures and on the perfect cell, with the atoms held. Those are the states that were stable in r²SCAN or might become so, and the hybrid hasn't tested any other charge. The valence-band top is the perfect cell's highest level, moved by r²SCAN's step from its k-point to the true top, and the gap of 11.7 eV is DD-RSH-CAM's by our DFT code. These values leave out spin–orbit coupling, which narrows the ground state's gap by 0.06 eV. DD-RSH-CAM's share of exact exchange falls from 100% at short range to 40% at long range, which is the inverse of the crystal's electronic permittivity, and is half way between at 0.3 Å. Where a band edge is made of d levels whose shell isn't full, DD-RSH-CAM's gap can be far too wide: by 1 to 3 eV in the monoxides from MnO to NiO (Liu et al., 2020, J. Phys.: Condens. Matter 32, 015502). In our tests it is 0.7 eV too wide in TiO₂, whose shell is empty, and in LiCoO₂, whose cobalt has no moment, it is 6.5 eV where HSE06 gives 4.2.", "As the Fermi level rises through the gap, the defect's charge goes from +1 to −1. (+1/−1) lies 8.77 eV above the valence-band top and 2.94 eV below the conduction-band bottom. It takes more than one electron at once (negative U), and there the charge 0 lies 0.58 eV higher.", "Counting from the valence-band top, the study from r²SCAN's energies, in HSE06's gap of 8.1 eV, has (+1/−1) at 6.14 eV. That puts (+1/−1) 1.93 eV below HSE06's conduction-band bottom.", "At a charge of +1, it has 2 F at 1.10 to 1.20 Å. At a charge of −1, it has 1 Ta at 1.69 Å and 1 F at 2.05 Å.", "At a charge of +1, DD-RSH-CAM leaves a force of 1.2 eV/Å, net of any in the perfect cell, on an atom, so that state might gain up to some tenths of an eV by relaxing.", "The remaining notes are on the crystal's structure and ground state.", "Learned potentials relaxed some other structures of this formula and put them higher, and DFT didn't calculate them, so one may still be lower."]}, "run_times": {"this_property": ["Our DFT code, r²SCAN DFPT permittivity and Born charges with their ground state (72 atoms, 3×3×3 k-mesh, further k-points of its own for the field's response): 47 s on 16 vCPUs (AMD EPYC).", "Our DFT code, RPA@r²SCAN dielectric matrix at one q-point with its ground state (72 atoms, 1 k-point, 4,057 empty bands, 100 eV screening cutoff): 12 min on 16 vCPUs (Intel Xeon).", "Our DFT code, DD-RSH-CAM single point (72 atoms, 2×2×2 k-mesh): 8.4 min on 32 vCPUs (Intel Xeon).", "Our DFT code, DD-RSH-CAM's screened stand-in single point with band energies (72 atoms, 2×2×2 k-mesh, bands at 2 k-points): 12 min on 32 vCPUs (Intel Xeon).", "Our DFT code, r²SCAN single point (72 atoms, 3×3×3 k-mesh): 11 s on 16 vCPUs (AMD EPYC).", "Our DFT code, HSE06 single point with band energies (72 atoms, 2×2×2 k-mesh, bands at 2 k-points): 5.7 min on 32 vCPUs (AMD EPYC).", "Our DFT code, r²SCAN single point with band energies (72 atoms, 3×3×3 k-mesh, bands at 4 k-points): 15 s on 16 vCPUs (AMD EPYC).", "Our DFT code, r²SCAN DFPT Γ-point phonons, permittivity and Born charges with their ground state (72 atoms, 3×3×3 k-mesh, further k-points of its own for the field's response): 5.8 min on 16 vCPUs (AMD EPYC).", "pydefect, finite-size charge corrections, 18 runs: 2 to 4 s each on 4 vCPUs, summing to 44 s.", "Its runs, timed or not, include those on the perfect crystal, and the semilocal search for the defect's structures."]}}